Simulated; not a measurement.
{"formula": "Sr3Al2N4", "space_group": "Pnna", "property": "large polarons", "method": {"name": "r²SCAN, by Fröhlich's model and Feynman's solution of it, from the band masses, the Born charges and the vibrations at Γ", "program": "dft", "known_error": "In our tests on six simple semiconductors and halides, the electrons' coupling lay within 20% of the value that follows from measurements in five (listed by Devreese, arXiv:cond-mat/0004497) and was half of it in CuCl (whose measured phonon we took from memory), and holes, edges of d or f bands and compounds of Pb, Bi or Po weren't tested."}, "notes": ["Masses are in electron masses, at the polar phonons' energy from each band edge, and α is the Fröhlich coupling. The model leaves out short-range forces, which can trap a carrier whatever its α.", "Here k is in the reciprocal vectors of the cell that is given.", "The remaining notes are on the crystal's structure and ground state.", "The gap in r²SCAN is typically 20 to 30% too narrow, by our tests."], "caution": "The crystal's structure or ground state is in some doubt; see the notes after the results.", "structure": {"cell": {"a": 5.908, "b": 9.981, "c": 9.565}, "sites": [["Sr", "4c", 0.25, 0, 0.0949], ["Sr", "8e", 0.1167, 0.1551, 0.4151], ["Al", "4c", 0.25, 0, 0.77], ["Al", "4d", 0.6697, 0.25, 0.25], ["N", "8e", 0.0205, 0.0973, 0.6703], ["N", "8e", 0.132, 0.646, 0.6283]], "relaxed_in": "r²SCAN", "starting_structure": "a calculated one from the Materials Project"}, "values": {"electron_frohlich_coupling": 1.71, "electron_polaron_binding_meV": 76, "electron_polaron_mass_m_e": 0.53, "hole_frohlich_coupling": null, "hole_polaron_binding_meV": null, "hole_polaron_mass_m_e": null, "mean_longitudinal_polar_phonon_meV": 44}, "ground_state": {"method": "r²SCAN", "program": "dft", "energy_above_hull_meV_per_atom": 0, "magnetic_order": "none"}, "notes_on_the_results": {"notes": ["ε∞ is 5.02 and ε₀ is 20.2, and 1/ε∞ − 1/ε₀, as a mean over directions, is 0.148. The longitudinal polar modes that screen most lie between 15 and 92 meV. One mean stands for them only roughly.", "Electrons, at Γ: the conductivity mass is 0.38, and α uses ⟨√m⟩² = 0.37. Summed over the polar modes, α is 1.71, and with a mean phonon of 44 meV the length √(ħ/2mω) is 15.3 Å. The polaron is bound by 76.5 meV, and its mass is 0.53.", "Holes, at a point near k = (0, 0, 0.33): the conductivity mass is 3.9, and α uses ⟨√m⟩² = 5.3. Summed over the polar modes, α is 6.43, and with a mean phonon of 44 meV the length √(ħ/2mω) is 4.1 Å. The polaron is bound by 319 meV, and its mass is 42. The polaron's binding and mass are unsure, since so strongly coupled a carrier may well trap itself and hop, which a large polaron's model doesn't describe. None of these numbers for the holes counts as a value, since their band is so far from a parabola that the conductivity mass may be far too light.", "Each band within 0.12 eV of an edge is calculated out to 0.4 Å⁻¹ from it, and interpolated smoothly between the calculated directions. The conductivity mass is from the carriers' mean squared speed in those bands, by Boltzmann's weights. Their kT is set to two fifths of the phonons' energy, so that a parabolic band's current would be carried at that energy.", "For the coupling and the range of masses, a band is taken as a parabola in each direction, which understates α and the polaron's mass where it flattens further out. Where it doesn't reach the phonons' energy, the parabola is fitted where it comes nearest to that, and is rough. In the coupling, a split-off band counts by its Boltzmann factor at 300 K, or is left out if it's over 0.04 eV away and flat in some direction. A polaron's mass is the conductivity mass times the factor that Feynman's whole solution gives for the ellipsoid that best fits its band.", "The remaining notes are on the crystal's structure and ground state.", "Learned potentials relaxed some other structures of this formula and put them higher, and DFT didn't calculate them, so one may still be lower."]}, "run_times": {"this_property": ["r²SCAN DFPT Γ-point phonons, permittivity and Born charges with their ground state (36 atoms, 24 k-points, further k-points of its own for the field's response): 2.9 min on 16 vCPUs (AMD EPYC).", "r²SCAN DFPT Γ-point phonons with their ground state (36 atoms, 120 k-points): 5.6 min on 16 vCPUs (AMD EPYC).", "r²SCAN single point with band energies, 4 runs (36 atoms, 16 k-points): from 9 s (bands at 7 k-points) to 32 s (bands at 105 k-points) on 16 vCPUs (AMD EPYC), summing to 71 s.", "Together these used 2.6 vCPU-hours."]}}